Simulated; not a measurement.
{"formula": "Tl3Mn2GeCl9", "space_group": "P-3m1", "property": "electric field gradients and quadrupole couplings", "method": {"name": "r²SCAN+U+rVV10 (U = 1.7 eV on Mn)", "program": "dft", "known_error": "In our tests on 74 crystals, none a known magnet or with a U, 83 quadrupole couplings lay typically 10% from the measured ones, but small ones can be far off, and in four salts with nearly degenerate d orbitals Fe's Mössbauer splittings were mostly 1.6 to 3 times too large."}, "notes": ["The gradients are for atoms at rest. Vzz is the tensor's principal value of largest size. A coupling is the size of eQVzz/h, for the isotope's tabulated quadrupole moment Q (Stone, IAEA, INDC(NDS)-0833, 2021). A site's number counts its element's sites in the structure's order.", "Spin–orbit coupling is left out, which can move the gradients at and beside Tl. In our tests it moved some heavy elements' by next to nothing, and Bi's in Bi₂Se₃ by over half.", "We haven't compared a gradient at Tl1 and Tl2 with measurement, so the known error doesn't cover it.", "The gradients are those of the magnetic state, whose order, uneven filling of the orbitals or slight distortion can give a site a gradient or an asymmetry that the structure's symmetry forbids. Where it makes a site's atoms differ, the largest is given. An NQR line leaves out the hyperfine field of that order, which would split it.", "The remaining notes are on the crystal's structure and ground state.", "In our tests on five chlorides and bromides, the gap in r²SCAN with a U was up to 1.5 eV too narrow.", "With spin–orbit coupling a gap in r²SCAN+U+rVV10 is usually too narrow, so it needn't be nearer the real one than the gap without.", "r²SCAN+U+rVV10 can choose the wrong magnetic order, or give one to a crystal that really has none."], "structure": {"cell": {"a": 7.139, "c": 8.756}, "sites": [["Tl", "1a", 0, 0, 0], ["Tl", "2d", "1/3", "2/3", 0.3343], ["Mn", "2d", "1/3", "2/3", 0.8394], ["Ge", "1b", 0, 0, 0.5], ["Cl", "3e", 0.5, 0, 0], ["Cl", "6i", 0.1702, 0.8298, 0.6724]], "relaxed_in": "r²SCAN+U+rVV10 (U = 1.7 eV on Mn)", "starting_structure": "a calculated one from the Alexandria database"}, "values": {"sites": {"Tl1": {"Vzz_1e21_V_per_m2": -0.27, "asymmetry": 0.0}, "Tl2": {"Vzz_1e21_V_per_m2": 0.21, "asymmetry": 0.0}, "Mn": {"Vzz_1e21_V_per_m2": 0.082, "asymmetry": 0.0, "isotope": "55Mn", "quadrupole_coupling_size_MHz": 0.657, "highest_NQR_line_MHz": 0.197}, "Ge": {"Vzz_1e21_V_per_m2": -0.118, "asymmetry": 0.0, "isotope": "73Ge", "quadrupole_coupling_size_MHz": 0.561, "highest_NQR_line_MHz": 0.093}, "Cl1": {"Vzz_1e21_V_per_m2": 8.59, "asymmetry": 0.0, "Vzz_axis": "towards a neighbouring Mn", "isotope": "35Cl", "quadrupole_coupling_size_MHz": 17.0, "highest_NQR_line_MHz": 8.49}, "Cl2": {"Vzz_1e21_V_per_m2": 9.81, "asymmetry": 0.01, "Vzz_axis": "along its bonds to Ge and Mn", "isotope": "35Cl", "quadrupole_coupling_size_MHz": 19.4, "highest_NQR_line_MHz": 9.69}}}, "ground_state": {"method": "r²SCAN+U+rVV10", "program": "dft", "energy_above_hull_meV_per_atom": 40, "magnetic_order": "antiferromagnetic"}, "notes_on_the_results": {"notes": ["By Löwdin's projections, Cl1's p orbital along the axis of Vzz holds 1.81 electrons, and the two across it 1.90 each on average; Cl2's p orbital along the axis of Vzz holds 1.72 electrons, and the two across it 1.89 each on average. These counts move charge from anions to cations, so they compare only between sites with like neighbours, and to about 0.03 electron. In our tests an imbalance of under 0.2 electron followed the gradient poorly."]}, "run_times": {"this_property": ["r²SCAN+U+rVV10 single point with electric field gradients (15 atoms, 135 k-points, spin-polarised): 41 s on 16 vCPUs (Intel Xeon).", "r²SCAN+U+rVV10 single point (15 atoms, 135 k-points, spin-polarised): 40 s on 16 vCPUs (Intel Xeon).", "Together these used 22 vCPU-minutes."]}}